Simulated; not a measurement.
{"formula": "Y2NiAlO6", "space_group": "P2_1/c", "property": "relaxed structure and formation energy", "method": {"name": "r²SCAN+U (U = 2.4 eV on Ni)", "program": "dft", "known_error": "On oxides and halides with a U in our tests, it missed measured formation enthalpies by 0.03 eV per atom and volumes by 1% on average. Its competing phases and elements may have used any of our builds. Put on one zero, their energies agreed within 0.13 meV per atom in nine of ten, but about one magnetic run in fifty ended in another state."}, "notes": ["A learned potential took the relaxation's first steps, and DFT finished it. No distortion of lower symmetry was looked for, except any that an order of spins or orbitals brings, so the crystal may be unstable against one.", "The hull is built from a list of measured and predicted phases of these elements, in the same method. Most of those were relaxed by a learned potential and then loosely by DFT, which in a few left the potential's cell as it was.", "The energies of the metals with a U, and of O₂, F₂ and Cl₂, each have a shift that is fitted to measured formation enthalpies.", "A label such as O1 counts that element's sites, in the structure's order.", "The formation energy is relative to hcp Y (ferromagnetic in r²SCAN, unlike the real metal; the moments lower that metal by about 40 meV per Y atom), Ni's fitted energy, fcc Al and O₂'s fitted energy.", "Our list of phases has no other structure of this formula, so none was compared.", "In our tests on oxides, the gap in r²SCAN with a U missed measured ones by 0.5 eV on average, and was about as often too wide as too narrow.", "r²SCAN+U can choose the wrong magnetic order, or give one to a crystal that really has none."], "caution": "Some of these results are doubtful; see the notes after them.", "values": {"formation_energy_eV_per_atom": -3.085, "energy_above_hull_meV_per_atom": 32, "band_gap_eV": 0.84, "gap_is_direct": false, "least_direct_gap_eV": 0.85, "density_g_per_cm3": 5.7, "volume_Å3_per_atom": 10.48, "magnetic_order": "ferromagnetic", "kind_of_order_is_decided_in_this_method": false, "net_moment_μB_per_formula_unit": 1.0, "dimensions_of_bonding": 3, "is_polar": false, "nearest_neighbours_Å": {"Al–O": 1.85, "Ni–O": 1.89, "Y–O": 2.25}, "neighbours": {"Y": "8 O at 2.25 to 2.54 Å [1 more O at 3.04 Å]", "Ni": "6 O (2 at 1.89, 2 at 1.95 and 2 at 2.10 Å) [NiO₆ octahedron, uneven bonds]", "Al": "6 O (2 at 1.85, 2 at 1.90 and 2 at 1.99 Å) [AlO₆ octahedron]", "O1": "1 Al at 1.85 Å, 1 Ni at 2.10 Å and 3 Y (1 at 2.27, 1 at 2.46 and 1 at 2.54 Å)", "O2": "1 Ni at 1.95 Å, 1 Al at 1.99 Å (Ni–O–Al 149°) and 3 Y (1 at 2.30, 1 at 2.45 and 1 at 2.53 Å)", "O3": "1 Ni at 1.89 Å, 1 Al at 1.90 Å (Ni–O–Al 149°) and 2 Y at 2.25 and 2.31 Å"}, "shortest_distances_of_other_pairs_Å": {"Y–Ni": 2.99, "Y–Al": 2.99, "Ni–Al": 3.65, "Y–Y": 3.67}, "lowest_mixture_of_other_formulas": [{"formula": "YAlO3", "space_group": "Pnma", "share_of_atoms": 0.5, "formation_energy_eV_per_atom": -3.727, "structure_is_from": "the Materials Project"}, {"formula": "YNiO3", "space_group": "Pnma", "share_of_atoms": 0.5, "formation_energy_eV_per_atom": -2.508, "structure_is_from": "the Materials Project"}], "energy_above_that_mixture_meV_per_atom": 32}, "structure": {"cell": {"a": 5.183, "b": 5.545, "c": 8.946, "beta": 125.41}, "sites": [["Y", "4e", 0.2316, 0.0727, 0.7492], ["Ni", "2a", 0, 0, 0], ["Al", "2d", 0.5, 0, 0.5], ["O", "4e", 0.1615, 0.1825, 0.452], ["O", "4e", 0.2569, 0.6974, 0.4528], ["O", "4e", 0.3445, 0.0248, 0.2491]], "relaxed_in": "r²SCAN+U (U = 2.4 eV on Ni)", "before_relaxation": {"source": "a calculated one from the Alexandria database", "space_group": "P2_1/c", "cell": {"a": 5.247, "b": 5.554, "c": 9.107, "beta": 124.92}, "sites": [["Y", "4e", 0.2318, 0.0675, 0.7491], ["Ni", "2a", 0, 0, 0], ["Al", "2d", 0.5, 0, 0.5], ["O", "4e", 0.1566, 0.1889, 0.4496], ["O", "4e", 0.2561, 0.7028, 0.4488], ["O", "4e", 0.3526, 0.0301, 0.2539]]}}, "notes_on_the_results": {"notes": ["Another state ties with parallel spins, which are shown by convention.", "Through its 8 O, Y shares faces with 1 Ni and 1 Al, edges with 4 Y, 2 Ni and 2 Al, and corners with 6 Y, 1 Ni and 1 Al. Through its 6 O, Ni shares faces with 2 Y, edges with 4 Y, and corners with 2 Y and 6 Al. Through its 6 O, Al shares faces with 2 Y, edges with 4 Y, and corners with 2 Y and 6 Ni.", "The magnetic order is undecided, since the lowest states are too close to rank with confidence.", "The gap depends on the order: in r²SCAN+U and on the same k-points, another state, with opposed spins and no net moment, has a gap that is 0.19 eV wider.", "Occupations of the d shells' natural orbitals, out of 1 for each spin, with U = 2.4 eV on Ni: Ni, majority 1.00 × 2, 0.99 × 2, 0.61 and minority 1.00 × 2, 0.99, 0.34, 0.22.", "The electrons with a U may settle in several states, and this is the lowest that a search found in this cell.", "The band gap is indirect, from the zone-boundary point k = (0.5, 0, −1) to a point near k = (0.33, 0, −0.73). At their nearest, the two edges' k-points lie 0.22 Å⁻¹ apart. Both edges of the gap belong to the majority spin. The least direct gap within one spin lies at the zone-boundary point k = (0.5, 0, −1). Here k is in the reciprocal axes of the conventional cell."]}, "run_times": {"relaxation_and_ground_state": ["The learned potential PET-OMat, first guess at the structure, which DFT may not use (20 atoms): 8 s on 4 vCPUs (Intel Xeon).", "r²SCAN+U single point, 7 runs (20 atoms): from 12 s (24 k-points, spin-polarised, light settings) to 27 s (36 k-points, spin-polarised) on 4 vCPUs (AMD EPYC), summing to 2.1 min.", "r²SCAN+U single point, 17 runs (spin-polarised): from 8 s (20 atoms, 96 k-points, light settings) to 42 s (40 atoms, 96 k-points) on 16 vCPUs (AMD EPYC), summing to 6.5 min.", "r²SCAN+U search for the lowest filling of the orbitals, 3 runs (20 atoms, 12 k-points, spin-polarised, light settings): 16 to 58 s each on 4 vCPUs (AMD EPYC), summing to 2.2 min.", "r²SCAN+U relaxation (20 atoms, 96 k-points, spin-polarised, 6 steps): 17 s on 16 vCPUs (AMD EPYC).", "r²SCAN+U single point with band energies, 3 runs (20 atoms, 192 k-points, spin-polarised): from 16 s (bands at 28 k-points) to 28 s (bands at 201 k-points) on 16 vCPUs (AMD EPYC), summing to 70 s.", "Together these used 2.4 vCPU-hours."]}}